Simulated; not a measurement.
{"formula": "Ni4TiGeO8", "space_group": "F-43m", "property": "electronic permittivity and Born charges", "method": {"name": "HSE06 perturbation theory, with the ions held, on the structure from r²SCAN+U (U = 2.4 eV on Ni and 1.4 eV on Ti), in its magnetic order and averaged over that order's domains", "program": "dft", "known_error": "In our tests of HSE06 on 15 magnetic insulators, beside four in which it gave no value or didn't finish, the electronic permittivity was typically 6% from the measured one, and no crystal's mean error was much over 10%, except in two compounds of Eu, whose values were 20 and 51% too high."}, "notes": ["The indices and the reflectance, at normal incidence, hold well below the gap and above the vibrations, and the polarisability is by Clausius and Mossotti's relation.", "Tensors have x along a and y in the plane of a and b, and a Born tensor is that of the atom at its site's listed position, with a row for each direction of the field. An element's sites are numbered in the structure's order.", "The structure's stability wasn't tested in HSE06.", "The remaining notes are on the crystal's structure and ground state.", "In our tests on oxides of divalent Mn or Ni, the gap in r²SCAN with a U was mostly too narrow, by up to 1.8 eV.", "r²SCAN+U can choose the wrong magnetic order, or give one to a crystal that really has none."], "caution": "Some of these results are doubtful; see the notes after them.", "structure": {"cell": {"a": 8.298}, "sites": [["Ni", "16e", 0.6256, 0.6256, 0.6256], ["Ti", "4a", 0, 0, 0], ["Ge", "4c", 0.25, 0.25, 0.25], ["O", "16e", 0.3744, 0.3744, 0.3744], ["O", "16e", 0.8723, 0.8723, 0.8723]], "relaxed_in": "r²SCAN+U (U = 2.4 eV on Ni and 1.4 eV on Ti)", "starting_structure": "a calculated one from the Materials Project"}, "values": {"electronic_permittivity": 4.41, "refractive_index": 2.1, "principal_refractive_indices": [2.099, 2.099, 2.099], "birefringence": 0.0, "reflectance_below_the_gap": 0.126, "electronic_polarisability_Å3_per_formula_unit": 18.1, "electronic_permittivity_tensor": [[4.41, 0, 0], [0, 4.41, 0], [0, 0, 4.41]], "born_charges_e": [{"site": "Ni", "mean": 2.2, "tensor": [[2.2, -0.17, -0.17], [-0.17, 2.2, -0.17], [-0.17, -0.17, 2.2]]}, {"site": "Ti", "mean": 4.32}, {"site": "Ge", "mean": 3.59}, {"site": "O1", "mean": -1.99, "tensor": [[-1.99, -0.37, -0.37], [-0.37, -1.99, -0.37], [-0.37, -0.37, -1.99]]}, {"site": "O2", "mean": -2.18, "tensor": [[-2.18, -0.72, -0.72], [-0.72, -2.18, -0.72], [-0.72, -0.72, -2.18]]}]}, "ground_state": {"method": "r²SCAN+U", "program": "dft", "energy_above_hull_meV_per_atom": 2, "magnetic_order": "antiferromagnetic"}, "notes_on_the_results": {"notes": ["Those differ slightly, which adds to the error of any difference between the runs, and can by itself fail a check.", "The field's k-mesh was a little too coarse. So HSE06's response is corrected by half of the change that PBEsol+U shows from that mesh to a converged one, since HSE06's electronic permittivity changed by about that share in our tests. Uncorrected, the mean electronic permittivity is 4.35."]}, "run_times": {"this_property": ["HSE06 single point (28 atoms, 8 k-points, spin-polarised): 41 s on 16 vCPUs (AMD EPYC).", "HSE06 DFPT permittivity and Born charges with their ground state (28 atoms, 8 k-points, spin-polarised): 20 min on 16 vCPUs (AMD EPYC).", "PBEsol+U single point (28 atoms, 36 k-points, spin-polarised): 13 s on 4 vCPUs (AMD EPYC 9R45).", "PBEsol+U single point (28 atoms, 150 k-points, spin-polarised): 55 s on 4 vCPUs (Intel Xeon 6975P-C).", "PBEsol+U single point with band energies, 2 runs (28 atoms, 150 k-points, spin-polarised): 83 s (bands at 65 k-points) and 1.9 min (bands at 32 k-points) on 4 vCPUs.", "PBEsol+U DFPT permittivity and Born charges with their ground state (28 atoms, 8 k-points, spin-polarised): 8.3 min on 4 vCPUs (Intel Xeon 6975P-C).", "PBEsol+U DFPT permittivity and Born charges with their ground state (28 atoms, 64 k-points, further k-points of its own for the field's response, spin-polarised): 2.1 min on 4 vCPUs (AMD EPYC 9R45).", "Together these used 6.4 vCPU-hours."]}}